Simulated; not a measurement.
{"formula": "K2B6H6", "space_group": "Fm-3m", "property": "electronic permittivity and Born charges", "method": {"name": "HSE06 perturbation theory, with the ions held, on the structure from r²SCAN", "program": "dft", "known_error": "In our tests of HSE06 on 19 crystals without moments, the electronic permittivity was typically 2% from the measured one, and at worst 35% too low."}, "notes": ["The indices and the reflectance, at normal incidence, hold well below the gap and above the vibrations, and the polarisability is by Clausius and Mossotti's relation.", "Tensors have x along a and y in the plane of a and b, and a Born tensor is that of the atom at its site's listed position, with a row for each direction of the field.", "The structure's stability wasn't tested in HSE06.", "The remaining notes are on the crystal's structure and ground state.", "The gap in r²SCAN is typically 20 to 30% too narrow, by our tests."], "values": {"electronic_permittivity": 2.73, "refractive_index": 1.65, "principal_refractive_indices": [1.652, 1.652, 1.652], "birefringence": 0.0, "reflectance_below_the_gap": 0.06, "electronic_polarisability_Å3_per_formula_unit": 14.8, "electronic_permittivity_tensor": [[2.73, 0, 0], [0, 2.73, 0], [0, 0, 2.73]], "born_charges_e": [{"site": "K", "mean": 1.18}, {"site": "B", "mean": -0.19, "tensor": [[0.08, 0, 0], [0, -0.33, 0], [0, 0, -0.33]]}, {"site": "H", "mean": -0.2, "tensor": [[-0.49, 0, 0], [0, -0.05, 0], [0, 0, -0.05]]}]}, "structure": {"cell": {"a": 8.782}, "sites": [["K", "8c", 0.25, 0.25, 0.25], ["B", "24e", 0.1387, 0, 0], ["H", "24e", 0.2755, 0, 0]], "relaxed_in": "r²SCAN", "starting_structure": "a measured one from the Crystallography Open Database"}, "ground_state": {"method": "r²SCAN", "program": "dft", "energy_above_hull_meV_per_atom": 33, "magnetic_order": "none"}, "run_times": {"this_property": ["HSE06 single point (14 atoms, 16 k-points): 4 s on 16 vCPUs (Intel Xeon).", "HSE06 DFPT permittivity and Born charges with their ground state (14 atoms, 16 k-points, further k-points of its own for the field's response): 14 s on 16 vCPUs (Intel Xeon).", "Together these used 4.8 vCPU-minutes."]}}